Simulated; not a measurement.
{"formula": "ScIr6Al5", "space_group": "Immm", "property": "Bader charges", "method": {"name": "r²SCAN, with Bader's analysis of the density", "program": "our DFT code", "known_error": "In our tests on over 100 crystals, our DFT code's and VASP's mean charges of an element differed by 0.01 e in the median, and by about 0.3 e at most, in perchlorates, where our DFT code's match a calculation with all the electrons."}, "notes": ["Sites are numbered by element in the order of the structure's list, and are given only where an element's atoms differ by 0.05 e or more.", "A Bader charge is not an oxidation state: in a salt it's usually smaller, and in an alloy it also counts how the atoms share the space.", "Our own script averages the atoms' charges, and gives any maximum of the density on a bond between two like atoms of a non-metal or metalloid to those atoms.", "Electrons between the atoms, as in an electride, count as an atom's unless the density has a maximum there.", "The values leave out spin–orbit coupling."], "structure": {"cell": {"a": 4.282, "b": 6.07, "c": 12.833}, "sites": [["Sc", "2a", 0, 0, 0], ["Ir", "4h", 0, 0.2396, 0.5], ["Ir", "8l", 0, 0.2551, 0.1701], ["Al", "2d", 0.5, 0, 0.5], ["Al", "4i", 0, 0, 0.3323], ["Al", "4j", 0.5, 0, 0.165]], "relaxed_in": "r²SCAN", "starting_structure": "a calculated one from the Alexandria database"}, "values": {"mean_charges_e": {"Sc": 1.59, "Ir": -2.13, "Al": 2.24}, "charges_of_unlike_sites_e": {"Al1": 2.23, "Al2": 2.27, "Al3": 2.22}, "mean_basin_volumes_Å3": {"Sc": 8.5, "Ir": 22.7, "Al": 4.4}}, "ground_state": {"method": "r²SCAN", "program": "our DFT code", "energy_above_hull_meV_per_atom": 3, "magnetic_order": "none"}, "run_times": {"this_property": ["Our DFT code, r²SCAN single point with Bader charges (12 atoms, 540 k-points): 33 s on 4 vCPUs (AMD EPYC)."]}}